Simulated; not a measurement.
{"formula": "ZrRhIn", "space_group": "Pnma", "property": "relaxed structure and formation energy", "method": {"name": "r²SCAN", "program": "dft", "known_error": "On alloys and other crystals with few anions or none in our tests, it missed measured formation enthalpies by 0.05 eV per atom and volumes by 1.5% on average. Its competing phases and elements may have used any of our builds. Put on one zero, their energies agreed within 0.13 meV per atom in nine of ten, but about one magnetic run in fifty ended in another state."}, "notes": ["A learned potential took the relaxation's first steps, and DFT finished it. No distortion of lower symmetry was looked for, except any that an order of spins or orbitals brings, so the crystal may be unstable against one.", "The hull is built from a list of measured and predicted phases of these elements, in the same method. Most of those were relaxed by a learned potential and then loosely by DFT, which in a few left the potential's cell as it was.", "In our tests the cohesive energies of 22 transition metals missed by 0.4 eV per atom on average, and a compound carries its elements' errors in proportion.", "The states at the Fermi level are averaged over about 0.1 eV.", "The formation energy is relative to ω-Zr (lower in r²SCAN than its usual form), fcc Rh and tetragonal In."], "structure": {"cell": {"a": 6.61, "b": 4.462, "c": 7.875}, "sites": [["Zr", "4c", 0.0178, 0.25, 0.1737], ["Rh", "4c", 0.2242, 0.25, 0.8986], ["In", "4c", 0.1427, 0.25, 0.5672]], "relaxed_in": "r²SCAN", "before_relaxation": {"source": "a calculated one from the Alexandria database", "space_group": "Pnma", "cell": {"a": 6.589, "b": 4.497, "c": 7.968}, "sites": [["Zr", "4c", 0.019, 0.25, 0.1763], ["Rh", "4c", 0.2237, 0.25, 0.8969], ["In", "4c", 0.1462, 0.25, 0.5664]]}}, "values": {"formation_energy_eV_per_atom": -0.698, "energy_above_hull_meV_per_atom": 50, "cohesive_energy_eV_per_atom": 5.21, "band_gap_eV": 0.0, "states_at_fermi_level_per_eV_per_atom": 0.49, "unenhanced_sommerfeld_coefficient_mJ_per_K2_per_mol_of_atoms": 1.14, "density_g_per_cm3": 8.83, "volume_Å3_per_atom": 19.36, "magnetic_order": "none", "dimensions_of_bonding": 3, "is_polar": false, "nearest_neighbours_Å": {"Zr–Rh": 2.56, "Rh–In": 2.66}, "neighbours": {"Zr": "5 Rh (1 at 2.56, 2 at 2.80 and 2 at 3.32 Å), 6 In at 3.12 to 3.27 Å and 4 Zr (2 at 3.52 and 2 at 3.54 Å)", "Rh": "5 Zr (1 at 2.56, 2 at 2.80 and 2 at 3.32 Å) and 4 In (1 at 2.66, 2 at 2.74 and 1 at 2.78 Å)", "In": "4 Rh (1 at 2.66, 2 at 2.74 and 1 at 2.78 Å), 2 In at 3.11 Å and 6 Zr at 3.12 to 3.27 Å"}, "lowest_mixture_of_other_formulas": [{"formula": "Zr3Rh2In3", "space_group": "P-62m", "share_of_atoms": 0.667, "formation_energy_eV_per_atom": -0.697, "structure_is_by_analogy": true}, {"formula": "Rh2ZrIn", "space_group": "I4/mmm", "share_of_atoms": 0.333, "formation_energy_eV_per_atom": -0.85, "structure_is_from": "OQMD"}], "energy_above_that_mixture_meV_per_atom": 50}, "notes_on_the_results": {"notes": ["Another structure of this formula, one built by analogy with a form of ZrRhGa, in space group P-62m, lies 22 meV per atom below the crystal. That structure has a formation energy of −0.719 eV per atom and 18.9 Å³ per atom, and is listed with 9 atoms in its primitive cell. On its own mesh of k-points, that structure's gap is zero in r²SCAN.", "No lower state came from starting with parallel or opposed spins."]}, "run_times": {"relaxation_and_ground_state": ["The learned potential PET-MAD, first guess at the structure, which DFT may not use (12 atoms): 11 s on 4 vCPUs (AMD EPYC).", "r²SCAN single point, 8 runs (12 atoms): from 13 s (160 k-points, light settings) to 49 s (144 k-points, spin-polarised, light settings) on 4 vCPUs (Intel Xeon), summing to 4.0 min.", "r²SCAN single point, 4 runs: from 11 s (12 atoms, 400 k-points) to 36 s (24 atoms, 72 k-points, spin-polarised, light settings) on 16 vCPUs (Intel Xeon), summing to 95 s.", "r²SCAN relaxation, 2 runs (12 atoms, 5 steps): 19 s (168 k-points) and 44 s (400 k-points) on 16 vCPUs (Intel Xeon).", "r²SCAN single point with band energies (12 atoms, 200 k-points, bands at 176 k-points): 17 s on 16 vCPUs (Intel Xeon).", "Together these used 63 vCPU-minutes."]}}